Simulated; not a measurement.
{"material": "amorphous SiO₂/largely crystalline HfO₂ with an oxide layer of 75% Ca and 25% V", "family": "dipole layers between amorphous silica and largely crystalline hafnia", "design": {"dopant": "Ca", "codopant": "V", "share": 25}, "added_cations_1e14_per_cm2": {"Ca": 5.44, "V": 1.81}, "method": "Learned potentials made this structure. NEP89 quenched the two films, and PET-MAD relaxed them, and then, with every mass set to 25 u, melted the middle of the stack at 5000 K, held it at 3200 K for 4.5 ps, cooled it to 1400 K in 9 ps and then to 100 K, and relaxed it. r²SCAN at 500 eV (PAW, Γ point, dipole correction) then relaxed it for up to 12 steps, towards 0.12 eV/Å. Atoms tagged 0 stayed where the potentials put them, and those tagged 2 moved as one body. The undoped stacks' and crystalline oxides' values were calculated beforehand in the DFT code, with the same PAW files. A threshold shift is the vacuum step of a blank, which is the same stack with a layer of HfO₂, less this stack's.", "check_against_measurements": "This method missed its check: for six elements, differences between mean shifts were 0.32 V off, where 0.25 was allowed and predicting no change gives 0.44. That supports a large change's direction, and not its size. The other quantities are unchecked. No measured shift was compared for Ca. No measured shift was compared for V.", "limits": "There is no silicon channel, gate metal or fixed charge, and the layer was put at the interface by hand. The potentials have no explicit long-range electrostatics. PET-MAD's energies favour large dipoles more than r²SCAN's do, so it probably exaggerates differences between layers. The slab's free faces can set its gap. The melt's height is fixed by an assumed volume for each oxide, which the added thickness mostly repeats.", "note": "This is one small glass. Its step scatters from glass to glass by 0.6 to 1.2 V, depending on the layer, so only the mean of many is a prediction. A state's shares are as the DFT code divides it among the atoms, and another division would give other shares.", "zero_of_the_shifts": "The blank only adds HfO₂ to HfO₂, which should shift nothing, yet its vacuum step lies 0.26 ± 0.05 V from that of the stack with no layer, for an unknown cause. So the zero of these shifts is unsure by about that much, and those from the blank were mostly more negative than the measured ones.", "threshold_shift_of_all_cells_V": {"mean": -0.585, "standard_error": 0.078, "cells": 127, "mean_from_the_stack_with_no_layer": -0.326}, "r2SCAN": {"vacuum_step_hafnia_less_silica_eV": -1.738, "slab_gap_eV": 1.175, "highest_filled_state_shares": {"O": 0.95, "Si": 0.03, "Hf": 0.0, "Ca": 0.02, "V": 0.0}, "lowest_empty_state_shares": {"O": 0.27, "Si": 0.0, "Hf": 0.03, "Ca": 0.01, "V": 0.69}, "threshold_shift_V": 0.593, "largest_force_left_eV_per_angstrom": 0.1, "dopants": {"Ca": {"effective_coordination_number": 3.88, "oxygen_bond_angstrom": 2.279, "share_of_its_oxygens_on_Si": 0.41, "share_of_its_oxygens_on_Hf": 0.55}, "V": {"effective_coordination_number": 3.79, "oxygen_bond_angstrom": 1.704, "share_of_its_oxygens_on_Si": 0.12, "share_of_its_oxygens_on_Hf": 0.62}}, "Si_O_Si_bridges": 43, "oxygens_on_one_Si": 10, "O_O_bonds": 0}, "structure_from_the_learned_potentials": {"cell_angstrom": [10.5, 10.5, 29.0], "elements": "O O O O O O O O O Si O O Si Si O Si Si Si O O O O O O O Si O O O O O Si O O O O O O O O O O Si Si Si O Si O O O Si O O O Si Si O O Si Si Si O Si O Si Si O O Si O Si Si O Hf O O Hf Hf Hf O O Hf Hf O O O O Hf O O O O Hf Hf Hf Hf Hf O O O O Hf Hf O O O Hf O Hf O O O Hf Hf O O Hf O O Hf O Hf O O O Hf Hf O O O O O O Hf O O O O O O O O O O Ca V Ca O O O O Ca O O O O Ca Ca Ca O O V O", "tags": "0110111011010100010100100010011100100001110011011111110100010000010011112111221212211112112211111122211222221222112122222212122111112212221211111111111111111111111", "positions_angstrom": [[2.528, 2.356, 7.8], [2.511, 7.902, 10.898], [10.268, 7.533, 14.639], [9.384, 2.866, 5.527], [9.98, 1.832, 12.175], [0.619, 4.276, 11.639], [4.903, 6.072, 17.327], [5.701, 1.542, 8.185], [3.935, 1.917, 10.192], [2.389, 8.74, 9.536], [9.777, 0.232, 5.796], [9.75, 9.364, 12.611], [1.121, 2.605, 8.574], [7.439, 4.55, 13.313], [4.651, 5.591, 5.257], [5.046, 5.304, 8.411], [5.757, 1.38, 6.572], [9.609, 7.896, 13.219], [10.267, 6.33, 7.612], [7.009, 2.952, 13.238], [6.161, 8.542, 7.914], [0.676, 4.146, 8.417], [5.458, 8.408, 13.044], [8.3, 8.687, 6.245], [2.06, 7.514, 8.398], [2.782, 2.344, 6.181], [4.0, 10.366, 11.934], [6.246, 7.569, 5.471], [6.214, 5.723, 7.379], [7.973, 7.801, 13.659], [1.492, 10.015, 9.593], [9.771, 5.254, 11.469], [2.756, 3.814, 5.493], [6.211, 10.37, 6.098], [6.477, 2.192, 10.681], [10.495, 1.789, 7.732], [9.468, 9.701, 8.251], [2.093, 6.323, 6.088], [4.251, 1.66, 5.959], [3.888, 9.149, 8.965], [0.973, 2.182, 10.089], [5.908, 8.9, 10.547], [6.706, 8.83, 6.417], [8.045, 3.649, 6.113], [5.47, 9.606, 11.939], [4.68, 2.175, 12.687], [3.29, 5.213, 6.076], [3.41, 6.943, 15.308], [8.497, 4.564, 12.108], [4.848, 6.643, 9.361], [3.583, 1.454, 11.713], [5.334, 4.01, 9.318], [6.548, 0.304, 12.391], [10.013, 6.714, 12.106], [1.117, 7.121, 7.126], [6.233, 1.928, 12.272], [1.428, 1.684, 5.532], [7.371, 4.934, 5.285], [9.78, 4.975, 8.378], [0.747, 2.59, 11.643], [6.162, 5.963, 5.774], [6.855, 2.518, 6.136], [9.676, 9.382, 6.68], [8.59, 4.231, 7.553], [10.389, 1.69, 6.1], [5.213, 8.3, 9.18], [3.717, 4.89, 7.606], [0.492, 8.458, 6.435], [6.453, 7.284, 13.689], [9.413, 5.357, 9.894], [5.35, 2.389, 9.517], [4.719, 7.32, 16.267], [3.52, 9.014, 23.743], [1.849, 4.264, 19.481], [8.687, 4.033, 18.513], [5.108, 3.961, 18.773], [1.771, 2.614, 23.313], [1.771, 7.863, 23.31], [8.606, 4.02, 16.438], [7.022, 6.574, 23.679], [0.053, 10.458, 20.054], [3.52, 5.199, 22.212], [5.271, 7.862, 23.311], [0.076, 4.04, 16.251], [4.78, 4.644, 14.871], [3.077, 2.646, 19.782], [7.108, 5.596, 20.038], [0.024, 10.449, 22.212], [2.393, 4.29, 17.562], [9.113, 7.997, 18.897], [0.018, 3.764, 23.736], [5.27, 9.329, 21.923], [1.756, 1.064, 19.597], [5.132, 2.188, 19.763], [5.215, 5.952, 19.503], [8.654, 9.828, 19.322], [5.393, 9.645, 18.706], [2.063, 4.512, 14.709], [0.022, 6.575, 23.679], [3.522, 1.324, 23.685], [1.771, 4.078, 21.921], [7.24, 1.16, 16.767], [4.786, 3.862, 16.803], [8.773, 9.333, 21.919], [1.773, 1.352, 21.731], [8.774, 6.604, 21.725], [8.771, 2.612, 23.306], [0.022, 9.016, 23.737], [8.853, 2.596, 19.838], [7.018, 3.762, 23.732], [5.268, 1.35, 21.725], [7.022, 1.323, 23.676], [8.917, 6.04, 19.191], [1.698, 2.943, 16.095], [5.271, 6.601, 21.728], [9.824, 9.905, 16.248], [5.269, 2.613, 23.306], [8.77, 4.081, 21.918], [8.776, 1.353, 21.723], [0.02, 5.198, 22.211], [1.773, 6.6, 21.728], [7.021, 10.446, 22.21], [0.493, 2.7, 19.709], [3.521, 3.765, 23.739], [2.174, 2.027, 12.261], [7.02, 5.198, 22.211], [3.521, 10.447, 22.216], [0.132, 5.345, 19.991], [3.486, 5.597, 12.627], [7.263, 9.654, 17.687], [8.679, 1.195, 18.479], [3.678, 0.099, 19.854], [1.774, 9.327, 21.919], [8.772, 7.865, 23.307], [5.459, 1.192, 18.041], [3.521, 6.573, 23.683], [0.021, 1.323, 23.683], [5.268, 4.079, 21.916], [3.384, 5.408, 20.133], [7.021, 9.014, 23.736], [6.956, 2.688, 20.254], [9.033, 6.09, 17.131], [6.619, 3.21, 16.633], [6.867, 10.222, 20.137], [8.386, 8.063, 16.208], [3.437, 5.433, 14.249], [0.744, 6.186, 15.982], [8.089, 4.888, 14.721], [5.336, 7.858, 19.33], [0.944, 1.336, 14.981], [8.742, 2.078, 15.805], [4.232, 0.185, 15.408], [3.67, 2.378, 16.056], [1.432, 1.217, 17.536], [6.069, 7.299, 15.298], [6.414, 0.356, 15.259], [2.624, 5.901, 10.554], [10.003, 10.295, 10.265], [9.156, 0.763, 13.898], [2.075, 9.538, 15.914], [6.378, 5.796, 13.024], [0.864, 0.099, 16.199], [4.609, 8.815, 16.897]]}, "structure_after_r2SCAN": {"cell_angstrom": [10.5, 10.5, 29.0], "elements": "O O O O O O O O O Si O O Si Si O Si Si Si O O O O O O O Si O O O O O Si O O O O O O O O O O Si Si Si O Si O O O Si O O O Si Si O O Si Si Si O Si O Si Si O O Si O Si Si O Hf O O Hf Hf Hf O O Hf Hf O O O O Hf O O O O Hf Hf Hf Hf Hf O O O O Hf Hf O O O Hf O Hf O O O Hf Hf O O Hf O O Hf O Hf O O O Hf Hf O O O O O O Hf O O O O O O O O O O Ca V Ca O O O O Ca O O O O Ca Ca Ca O O V O", "tags": "0110111011010100010100100010011100100001110011011111110100010000010011112111221212211112112211111122211222221222112122222212122111112212221211111111111111111111111", "positions_angstrom": [[2.528, 2.356, 7.8], [2.627, 7.665, 10.914], [10.34, 7.129, 14.662], [9.384, 2.866, 5.527], [10.037, 1.617, 12.022], [0.691, 4.089, 11.634], [4.967, 5.369, 17.124], [5.701, 1.542, 8.185], [3.966, 1.788, 10.204], [2.43, 8.616, 9.64], [9.777, 0.232, 5.796], [9.844, 9.088, 12.69], [1.121, 2.605, 8.574], [7.467, 4.313, 13.345], [4.651, 5.591, 5.257], [5.046, 5.304, 8.411], [5.757, 1.38, 6.572], [9.716, 7.604, 13.249], [10.267, 6.33, 7.612], [7.118, 2.706, 13.199], [6.161, 8.542, 7.914], [0.676, 4.146, 8.417], [5.578, 8.198, 13.018], [8.3, 8.687, 6.245], [2.06, 7.514, 8.398], [2.782, 2.344, 6.181], [4.077, 10.173, 11.951], [6.246, 7.569, 5.471], [6.214, 5.723, 7.379], [8.073, 7.461, 13.644], [1.524, 9.871, 9.854], [9.848, 5.062, 11.485], [2.756, 3.814, 5.493], [6.211, 10.37, 6.098], [6.504, 2.142, 10.653], [10.495, 1.789, 7.732], [9.468, 9.701, 8.251], [2.093, 6.323, 6.088], [4.251, 1.66, 5.959], [3.901, 9.108, 9.054], [1.134, 2.12, 10.056], [5.997, 8.769, 10.541], [6.706, 8.83, 6.417], [8.045, 3.649, 6.113], [5.556, 9.433, 11.945], [4.743, 1.988, 12.653], [3.29, 5.213, 6.076], [3.532, 6.312, 15.101], [8.665, 4.387, 12.282], [4.867, 6.618, 9.359], [3.631, 1.257, 11.708], [5.279, 3.984, 9.325], [6.643, 0.144, 12.31], [10.161, 6.522, 12.074], [1.117, 7.121, 7.126], [6.283, 1.756, 12.218], [1.428, 1.684, 5.532], [7.371, 4.934, 5.285], [9.78, 4.975, 8.378], [0.83, 2.407, 11.606], [6.162, 5.963, 5.774], [6.855, 2.518, 6.136], [9.676, 9.382, 6.68], [8.59, 4.231, 7.553], [10.389, 1.69, 6.1], [5.236, 8.26, 9.186], [3.717, 4.89, 7.606], [0.492, 8.458, 6.435], [6.532, 7.018, 13.621], [9.401, 5.213, 9.93], [5.343, 2.357, 9.526], [4.774, 6.682, 16.134], [3.538, 8.163, 23.583], [1.802, 3.467, 19.365], [8.749, 3.234, 18.318], [5.051, 3.201, 18.525], [1.79, 1.762, 23.153], [1.79, 7.011, 23.151], [8.695, 3.323, 16.258], [7.041, 5.722, 23.52], [0.098, 9.616, 19.874], [3.539, 4.347, 22.052], [5.29, 7.01, 23.152], [0.025, 3.302, 15.484], [4.994, 4.056, 14.642], [3.07, 1.874, 19.633], [7.098, 4.763, 19.861], [0.043, 9.598, 22.052], [1.949, 3.578, 17.411], [8.839, 7.127, 18.724], [0.037, 2.913, 23.576], [5.288, 8.478, 21.763], [1.785, 0.268, 19.482], [5.121, 1.46, 19.604], [5.211, 5.171, 19.347], [8.759, 9.054, 18.988], [5.447, 8.878, 18.616], [2.298, 3.862, 14.616], [0.04, 5.724, 23.519], [3.541, 0.473, 23.525], [1.79, 3.227, 21.761], [7.195, 0.433, 16.62], [4.909, 3.192, 16.531], [8.792, 8.482, 21.759], [1.792, 0.5, 21.571], [8.793, 5.752, 21.565], [8.79, 1.76, 23.146], [0.04, 8.165, 23.577], [8.836, 1.822, 19.719], [7.037, 2.911, 23.572], [5.286, 0.499, 21.565], [7.041, 0.472, 23.516], [8.935, 5.206, 19.084], [1.652, 2.24, 15.891], [5.29, 5.75, 21.568], [9.942, 9.057, 16.906], [5.288, 1.761, 23.146], [8.789, 3.23, 21.758], [8.795, 0.502, 21.563], [0.039, 4.346, 22.051], [1.792, 5.749, 21.568], [7.04, 9.595, 22.05], [0.476, 1.882, 19.648], [3.54, 2.914, 23.579], [2.212, 1.794, 12.28], [7.039, 4.347, 22.051], [3.54, 9.596, 22.057], [0.121, 4.529, 19.908], [3.56, 5.015, 12.43], [7.233, 8.925, 17.449], [8.607, 0.493, 18.354], [3.696, -0.695, 19.72], [1.792, 8.475, 21.759], [8.791, 7.014, 23.148], [5.454, 0.439, 17.919], [3.539, 5.722, 23.523], [0.04, 0.472, 23.523], [5.287, 3.228, 21.757], [3.393, 4.582, 19.967], [7.04, 8.163, 23.576], [6.934, 1.975, 20.124], [9.36, 5.263, 17.04], [6.695, 2.518, 16.459], [6.986, 9.384, 19.951], [8.49, 7.228, 16.193], [3.604, 4.808, 14.052], [0.826, 5.451, 15.776], [7.93, 4.557, 14.85], [5.274, 7.075, 19.184], [0.856, 0.492, 14.968], [8.777, 1.313, 15.747], [4.148, -0.504, 15.399], [3.652, 1.774, 15.894], [1.493, 0.573, 17.437], [6.136, 6.851, 15.21], [6.261, -0.207, 15.112], [2.641, 5.681, 10.478], [9.983, 10.127, 10.268], [9.237, 0.49, 13.7], [2.072, 8.806, 16.046], [6.442, 5.547, 12.914], [0.843, -0.662, 16.294], [4.566, 8.125, 16.831]]}, "run_times": ["melt and quench of 2 cells with the learned potential PET-MAD, 64 runs (163 atoms): 2,409 to 5,309 s each on 4 vCPUs (AMD EPYC, Intel Xeon).", "r²SCAN relaxation, 127 runs (163 atoms): 123 to 1,104 s each on 16 vCPUs (AMD EPYC, Intel Xeon).", "HSE06 single point, 4 runs (163 atoms): 705 to 958 s each on 16 vCPUs (AMD EPYC, Intel Xeon)."]}